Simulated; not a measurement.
{"formula": "C18H16N4O", "space_group": "C2/c", "property": "relaxed structure and formation energy", "method": {"name": "r²SCAN+rVV10", "program": "dft", "known_error": "On molecular and organic crystals with hydrogen in our tests, none with a Hubbard U, it put 14 formation energies 0.1 eV per atom below their measured enthalpies, and made volumes 5% too small, on average. Its competing phases and elements may have used any of our builds. Put on one zero, their energies agreed within 0.13 meV per atom in nine of ten, but about one magnetic run in fifty ended in another state."}, "notes": ["The hull is built from a list of measured and predicted phases of these elements, in the same method. Most of those were relaxed by a learned potential and then loosely by DFT, which in a few left the potential's cell as it was.", "The formation energy leaves out zero-point energy, which matters with so much hydrogen.", "The cohesive energy is relative to free atoms, and not to free molecules.", "An organic compound can lie far above the hull and still keep, since its bonds change only over high barriers.", "The groups are judged by their atoms' distances, and leave out bonds to metals.", "A label such as C1 counts that element's sites, in the structure's order.", "The formation energy is relative to graphite, H₂ molecules, O₂ molecules and N₂ molecules.", "Our list of phases has no other structure of this formula, so none was compared.", "In a crystal of molecules, the gap in r²SCAN+rVV10 was typically 35 to 45% narrower than by G₀W₀ in our tests."], "values": {"formation_energy_eV_per_atom": -0.057, "energy_above_hull_meV_per_atom": 193, "cohesive_energy_eV_per_atom": 5.14, "band_gap_eV": 3.07, "gap_is_direct": false, "least_direct_gap_eV": 3.12, "density_g_per_cm3": 1.41, "volume_Å3_per_atom": 9.21, "magnetic_order": "none", "covalent_groups_of_non_metals_per_formula_unit": {"C18H14N4": 1, "H2O": 1}, "dimensions_of_bonding": 0, "is_polar": false, "nearest_neighbours_Å": {"H–O": 0.98, "C–H": 1.08, "C–N": 1.32, "C–C": 1.37}, "neighbours": {"C1 and C3": "1 H at 1.08 Å, 1 C at 1.37 Å and 1 N at 1.37 to 1.38 Å (C–C–N 106 to 110°)", "C2": "1 H at 1.08 Å and 2 N at 1.32 and 1.37 Å (N–C–N 111°)", "C4, C6, C7 and C9": "1 H at 1.08 Å and 2 C at 1.38 to 1.40 Å (C–C–C 120 to 122°)", "C5": "2 C at 1.39 Å and 1 N at 1.41 Å", "C8": "3 C (2 at 1.40 and 1 at 1.48 Å)", "H1": "1 O at 0.98 Å, facing 1 N at 1.81 Å (O–H···N 174°)", "H2, H3, H4, H5, H6, H7 and H8": "1 C at 1.08 Å", "O": "2 H at 0.98 Å (107° apart)", "N1": "2 C at 1.32 and 1.37 Å (106° apart)", "N2": "3 C (1 at 1.37, 1 at 1.38 and 1 at 1.41 Å)"}, "lowest_mixture_of_other_formulas": [{"formula": "C", "share_of_atoms": 0.449}, {"formula": "NH3", "space_group": "P2_13", "share_of_atoms": 0.308, "formation_energy_eV_per_atom": -0.365, "structure_is_from": "the Materials Project"}, {"formula": "NH3·H2O", "space_group": "Pbca", "share_of_atoms": 0.179, "formation_energy_eV_per_atom": -0.675}, {"formula": "CH4", "space_group": "I-43m", "share_of_atoms": 0.064, "formation_energy_eV_per_atom": -0.258, "structure_is_from": "the Materials Project"}], "energy_above_that_mixture_meV_per_atom": 193}, "structure": {"cell": {"a": 20.37, "b": 9.306, "c": 8.223, "beta": 112.88}, "sites": [["C", "8f", 0.078, 0.1171, 0.0875], ["C", "8f", 0.0781, 0.3017, 0.9299], ["C", "8f", 0.1201, 0.0814, 0.9989], ["C", "8f", 0.1289, 0.2991, 0.6339], ["C", "8f", 0.1571, 0.215, 0.7854], ["C", "8f", 0.1655, 0.3123, 0.5235], ["C", "8f", 0.2222, 0.1458, 0.8256], ["C", "8f", 0.231, 0.2436, 0.5602], ["C", "8f", 0.2416, 0.3392, 0.2852], ["H", "8f", 0.0157, 0.3565, 0.1759], ["H", "8f", 0.0637, 0.0522, 0.1774], ["H", "8f", 0.0672, 0.4063, 0.8672], ["H", "8f", 0.0772, 0.3494, 0.5978], ["H", "8f", 0.1482, -0.0154, 0.9945], ["H", "8f", 0.1402, 0.3746, 0.4042], ["H", "8f", 0.191, 0.3943, 0.2486], ["H", "8f", 0.2448, 0.0811, 0.9441], ["O", "4e", 0, 0.4196, 0.25], ["N", "8f", 0.0525, 0.2546, 0.0444], ["N", "8f", 0.1197, 0.1998, 0.8974]], "relaxed_in": "r²SCAN+rVV10", "before_relaxation": {"source": "a measured one from the Crystallography Open Database", "space_group": "C2/c", "cell": {"a": 20.588, "b": 9.481, "c": 8.455, "beta": 110.54}, "sites": [["C", "8f", 0.0776, 0.1212, 0.0789], ["C", "8f", 0.0794, 0.2993, 0.9298], ["C", "8f", 0.1188, 0.0862, 0.9933], ["C", "8f", 0.1301, 0.2944, 0.6368], ["C", "8f", 0.1574, 0.2158, 0.782], ["C", "8f", 0.1671, 0.3073, 0.5284], ["C", "8f", 0.2206, 0.1509, 0.8178], ["C", "8f", 0.2307, 0.2433, 0.5598], ["C", "8f", 0.2431, 0.3355, 0.2923], ["H", "8f", 0.0169, 0.367, 0.191], ["H", "8f", 0.0671, 0.0621, 0.1543], ["H", "8f", 0.0712, 0.3882, 0.8803], ["H", "8f", 0.0873, 0.3384, 0.6116], ["H", "8f", 0.1422, 0.0013, 0.9989], ["H", "8f", 0.1484, 0.361, 0.4309], ["H", "8f", 0.2004, 0.3801, 0.2668], ["H", "8f", 0.2392, 0.0978, 0.9159], ["O", "4e", 0, 0.4226, 0.25], ["N", "8f", 0.053, 0.2549, 0.0411], ["N", "8f", 0.1198, 0.201, 0.8954]]}}, "measured": ["Measured at an unlisted temperature: a = 20.588 Å, b = 9.481 Å, c = 8.455 Å and β = 110.54° (Journal of the American Chemical Society, 2009; COD 4103887). The relaxed volume is 7.1% smaller. In the measured cell, the relaxed fractional coordinates put every atom but H within 0.08 Å of its measured place, and every H within 0.28 Å. A measured place of H is often rough, above all where it was found with X-rays, which hardly see H and put it too near the atom that it is bonded to."], "notes_on_the_results": {"notes": ["DFT reaches this structure both by itself and after a learned potential has taken the relaxation's first steps. No distortion of lower symmetry was looked for, except any that an order of spins or orbitals brings, so the crystal may be unstable against one.", "Its volume ends 7% smaller than in the measured structure from which it began. The calculation leaves out thermal and zero-point expansion.", "The strongest bonds, judged by their lengths, form separate C₁₈H₁₄N₄ and H₂O groups, and the shortest contact between those is H–N at 1.81 Å. Between atoms other than H it is O–N at 2.79 Å.", "No moments survive from a start with parallel spins.", "The band gap is indirect, from the zone-boundary point k = (0.5, 0.5, −0.5) to a point near k = (1, 0.36, −0.01). The least direct gap lies at a point near k = (1, 0.2, 0). Here k is in the reciprocal axes of the conventional cell."]}, "run_times": {"relaxation_and_ground_state": ["The learned potential PET-MAD, first guess at the structure, which DFT may not use (78 atoms): 41 s on 4 vCPUs (AMD EPYC).", "r²SCAN+rVV10 single point, 2 runs (78 atoms, 16 k-points, spin-polarised): 18 to 20 s each on 16 vCPUs (Intel Xeon).", "r²SCAN+rVV10 relaxation, 4 runs (78 atoms): from 12 s (16 k-points, 2 steps) to 35 s (16 k-points, 14 steps) on 16 vCPUs, summing to 90 s.", "r²SCAN+rVV10 single point with band energies, 3 runs (78 atoms, 16 k-points): from 15 s (bands at 30 k-points) to 29 s (bands at 59 k-points) on 16 vCPUs (AMD EPYC), summing to 69 s.", "Together these used 55 vCPU-minutes."]}}